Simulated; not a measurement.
{"formula": "SrMg9Ga3", "space_group": "C2/m", "property": "surface energy and work function", "of": {"face": "(0 2 1)", "terminations": ["half a plane of Mg, with Mg at 0.71 Å and MgGa3 at 1.02 Å beneath it as cut", "half a plane of Mg, with SrMg4 at 1.48 Å beneath it as cut"]}, "method": {"name": "r²SCAN on a slab", "program": "dft", "known_error": "In our r²SCAN tests, work functions were 0.2 eV too low on average and up to 0.7 (37 faces of 16 crystals), and five elements' mean surface energies within 21% of measurement; compounds' are untested."}, "notes": ["The surface stress is rough: in our test on one face of a metal, it went from 0.8 to 1.9 N/m with the mesh and the thickness.", "The cut leaves half of one plane on each side, and a face that ends in a whole plane can have very different values.", "The cut breaks 19.2 Mg–Mg (2.96 to 3.62 Å), 13.1 Mg–Ga (2.86 to 3.11 Å), 7.8 Sr–Mg (3.53 to 3.81 Å) and 5.2 Sr–Ga (3.82 to 3.83 Å) bonds per nm², for the two new faces together.", "The slab's two sides differ, so its energy and stress are their means, and any pair of numbers is in the order of the terminations.", "The slab is bare and stoichiometric. A learned potential (PET-OMat) chose its cut and starting positions, from which r²SCAN relaxed it, with its middle held. A reconstruction may have been missed, and no other thickness was tried."], "values": {"mean_surface_energy_J_per_m2": 0.75, "work_function_eV": [3.67, 3.47], "mean_tensile_surface_stress_averaged_over_directions_N_per_m": 0.8, "outer_atoms_move_out_from_slab_middle_A": [{"Mg": -0.2}, {"Mg": -0.14}]}, "structure": {"cell": {"a": 5.737, "b": 14.16, "c": 7.615, "beta": 111.68}, "sites": [["Sr", "2a", 0, 0, 0], ["Mg", "2c", 0, 0, 0.5], ["Mg", "8j", 0.1018, 0.3887, 0.2141], ["Mg", "8j", 0.1721, 0.1786, 0.3472], ["Ga", "2d", 0, 0.5, 0.5], ["Ga", "4e", 0.25, 0.25, 0]], "relaxed_in": "r²SCAN", "starting_structure": "a calculated one from the Alexandria database", "slab": {"atoms": 78, "thickness_A": 15.0, "surface_cell": {"a": 5.74, "b": 20.02, "gamma": 89.7}}}, "ground_state": {"method": "r²SCAN", "program": "dft", "energy_above_hull_meV_per_atom": 42, "magnetic_order": "none"}, "notes_on_the_results": {"notes": ["Another cut of this face gives 0.72 J/m², as the mean of its two sides."]}, "run_times": {"this_property": ["The learned potential PET-OMat, first guess at the structure, which DFT may not use (13 atoms): 13 s on 4 vCPUs (Intel Xeon).", "The learned potential PET-OMat, screening and relaxations of candidate slabs, 4 runs (at most 112 atoms): from 54 s (1 face) to 5.6 min (13 faces) on 16 vCPUs, summing to 8.8 min.", "r²SCAN relaxation in a fixed cell (26 atoms, 35 k-points, cell with vacuum, 4 steps): 77 s on 4 vCPUs (AMD EPYC 9R45).", "r²SCAN relaxation in a fixed cell, 6 runs (cell with vacuum): from 62 s (26 atoms, 49 k-points, 4 steps) to 4.9 min (78 atoms, 14 k-points, 6 steps) on 16 vCPUs (Intel Xeon), summing to 14 min.", "r²SCAN single point, 13 runs: from 25 s (13 atoms, 800 k-points) to 7.0 min (78 atoms, 30 k-points, cell with vacuum) on 16 vCPUs, summing to 25 min.", "Together these used 13 vCPU-hours.", "These runs were for 7 cuts of its faces together."]}}